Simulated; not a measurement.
{"formula": "BaThS3", "space_group": "Pnma", "property": "relaxed structure and formation energy", "method": {"name": "r²SCAN+rVV10", "program": "our DFT code"}, "notes": ["A learned potential took the relaxation's first steps, and DFT finished it. No distortion of lower symmetry was looked for, except any that an order of spins or orbitals brings, so the crystal may be unstable against one.", "The values with spin–orbit coupling rest on a further run, with no atom moved. All the others leave it out. In our tests on ThN and ThTe, the coupling raised the formation energy by 0.01 eV per atom in our DFT code, but by 0.06 and 0.03 in VASP.", "The hull is built from a list of measured and predicted phases of these elements, in the same method. Most of those were relaxed by a learned potential and then loosely by DFT, which in a few left the potential's cell as it was.", "In our tests the cohesive energies of Th to Cm missed by up to 1 eV per atom.", "A label such as S1 counts that element's sites, in the structure's order.", "The formation energy is relative to bcc Ba, fcc Th and orthorhombic S₈.", "Thorium has no stable isotope, so this crystal is radioactive.", "The gap in r²SCAN+rVV10 is typically 20 to 30% too narrow, by our tests."], "structure": {"cell": {"a": 7.66, "b": 4.325, "c": 16.379}, "sites": [["Ba", "4c", 0.1372, 0.25, 0.2021], ["Th", "4c", 0.2629, 0.25, 0.9561], ["S", "4c", 0.0143, 0.25, 0.4074], ["S", "4c", 0.1639, 0.25, 0.7961], ["S", "4c", 0.3704, 0.25, 0.549]], "relaxed_in": "r²SCAN+rVV10", "before_relaxation": {"source": "a calculated one from the Alexandria database", "space_group": "Pnma", "cell": {"a": 7.713, "b": 4.339, "c": 16.644}, "sites": [["Ba", "4c", 0.1389, 0.25, 0.2014], ["Th", "4c", 0.2633, 0.25, 0.9568], ["S", "4c", 0.0151, 0.25, 0.4098], ["S", "4c", 0.1646, 0.25, 0.7984], ["S", "4c", 0.3711, 0.25, 0.548]]}}, "values": {"formation_energy_eV_per_atom": -2.403, "energy_above_hull_meV_per_atom": 25, "cohesive_energy_eV_per_atom": 5.96, "band_gap_eV": 2.36, "gap_is_direct": true, "least_direct_gap_eV": 2.36, "density_g_per_cm3": 5.7, "volume_Å3_per_atom": 27.13, "magnetic_order": "none", "formation_energy_with_spin_orbit_eV_per_atom": -2.402, "band_gap_with_spin_orbit_eV": 2.35, "least_direct_gap_with_spin_orbit_eV": 2.35, "dimensions_of_bonding": 3, "is_polar": false, "nearest_neighbours_Å": {"Th–S": 2.73, "Ba–S": 3.06}, "neighbours": {"Ba": "8 S at 3.06 to 3.49 Å", "Th": "7 S at 2.73 to 3.01 Å", "S1": "3 Th (2 at 2.87 and 1 at 2.95 Å) and 2 Ba at 3.40 and 3.49 Å", "S2": "1 Th at 2.73 Å and 4 Ba (2 at 3.06 and 2 at 3.16 Å)", "S3": "3 Th (2 at 2.83 and 1 at 3.01 Å) and 2 Ba at 3.31 Å"}, "lowest_mixture_of_other_formulas": [{"formula": "BaTh2S5", "space_group": "P2_1/c", "share_of_atoms": 0.8, "formation_energy_eV_per_atom": -2.423, "structure_is_from": "the Materials Project"}, {"formula": "BaS", "space_group": "Fm-3m", "share_of_atoms": 0.2, "formation_energy_eV_per_atom": -2.448, "structure_is_from": "the Materials Project"}], "energy_above_that_mixture_meV_per_atom": 25}, "notes_on_the_results": {"notes": ["Through its 8 S, Ba shares faces with 4 Ba and 1 Th, edges with 4 Th, and corners with 4 Ba and 5 Th. Through its 7 S, Th shares a face with 1 Ba, edges with 4 Ba and 6 Th, and corners with 5 Ba.", "Another structure of this formula, one built by analogy with a form of BaUS₃, in space group Pnma too but with its atoms arranged differently, lies 25 meV per atom above the crystal.", "No moments survive from a start with parallel spins.", "The band gap is direct, at Γ."], "on_the_method": {"known_error": "On compounds with a large volume per atom in our tests, it missed measured formation enthalpies by 0.06 eV per atom and volumes by 1.7% on average. Its competing phases and elements may have used any of our builds. Put on one zero, their energies agreed within 0.13 meV per atom in nine of ten, but about one magnetic run in fifty ended in another state."}}, "run_times": {"relaxation_and_ground_state": ["The learned potential PET-MAD, first guess at the structure, which DFT may not use (20 atoms): 15 s on 4 vCPUs (Intel Xeon).", "Our DFT code, r²SCAN+rVV10 single point, 2 runs (20 atoms): 9 s (12 k-points) and 17 s (16 k-points, spin-polarised) on 4 vCPUs (Intel Xeon).", "Our DFT code, r²SCAN+rVV10 single point (20 atoms, 80 k-points): 9 s on 16 vCPUs (Intel Xeon).", "Our DFT code, r²SCAN+rVV10 relaxation (20 atoms, 16 k-points, 5 steps): 7 s on 16 vCPUs (Intel Xeon).", "Our DFT code, r²SCAN+rVV10 single point with band energies (20 atoms, 16 k-points, bands at 38 k-points): 9 s on 16 vCPUs (Intel Xeon).", "Our DFT code, r²SCAN+rVV10 single point with band energies (20 atoms, 16 k-points, bands at 4 k-points): 11 s on 4 vCPUs (Intel Xeon).", "Our DFT code, r²SCAN+rVV10+SOC single point with band energies (20 atoms, 12 k-points, bands at 13 k-points): 25 s on 16 vCPUs (Intel Xeon).", "Together these used 17 vCPU-minutes."]}}